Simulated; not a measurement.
{"formula": "VO(PO4)", "space_group": "P4/n", "property": "Seebeck coefficient against doping and temperature", "of": {"carriers": "holes"}, "method": {"name": "Boltzmann equation at a constant relaxation time, on r²SCAN's bands with spin–orbit coupling and without rVV10", "program": "The DFT code and BoltzTraP2 26.3.1"}, "notes": ["BoltzTraP2 interpolated the bands from 118 k-points that symmetry leaves distinct, and misses further points near the edges by about 1 meV.", "Each mass is that of one parabolic band with as many holes and the same conductivity or Seebeck coefficient.", "The values without an axis are for grains of all orientations side by side.", "While one sign of carrier conducts, the coefficient depends on how the relaxation time changes with energy, and not on its length. The second set of values has scattering in proportion to the density of states, which in doped crystals missed measurements by more, nearly always falling short, and sometimes had the wrong sign.", "Doping only moves the Fermi level in the static crystal's bands, which is crude at 10²¹ per cm³. Phonon drag and polarons are left out, and whether the crystal can be so doped or so heated isn't calculated.", "The remaining notes are on the crystal's structure and ground state.", "The gap in r²SCAN+rVV10 is typically 20 to 30% too narrow, by our tests."], "caution": "Some of these results are doubtful; see the notes after them.", "values": {"net_doping_per_cm3": [1e+18, 1e+19, 1e+20, 1e+21], "seebeck_coefficient_microvolt_per_K": {"300 K": [610, 413, 221, 76], "600 K": [707, 509, 314, 142], "900 K": [766, 568, 371, 187]}, "seebeck_coefficient_with_scattering_by_density_of_states_microvolt_per_K": {"300 K": [557, 360, 173, 29], "600 K": [643, 445, 250, 79], "900 K": [698, 500, 303, 124]}, "seebeck_coefficient_by_axis_microvolt_per_K": {"a": {"300 K": [613, 416, 224, 80], "600 K": [713, 515, 319, 147], "900 K": [771, 572, 376, 190]}, "c": {"300 K": [594, 396, 203, 38], "600 K": [663, 465, 268, 81], "900 K": [722, 524, 328, 153]}}, "conductivity_over_relaxation_time_1e18_per_ohm_m_s": {"300 K": [0.013, 0.13, 1.3, 11], "600 K": [0.012, 0.12, 1.1, 11], "900 K": [0.01, 0.1, 1.0, 9.7]}, "conductivity_over_relaxation_time_by_axis_1e18_per_ohm_m_s": {"a": {"300 K": [0.016, 0.16, 1.6, 15], "600 K": [0.015, 0.15, 1.5, 14], "900 K": [0.014, 0.14, 1.4, 13]}, "c": {"300 K": [0.0054, 0.054, 0.53, 3.5], "600 K": [0.004, 0.04, 0.38, 2.6], "900 K": [0.0029, 0.029, 0.28, 2.1]}}, "undoped_seebeck_coefficient_microvolt_per_K": {"900 K": 528}, "undoped_seebeck_coefficient_with_scattering_by_density_of_states_microvolt_per_K": {"900 K": 868}, "undoped_seebeck_coefficient_by_axis_microvolt_per_K": {"a": {"900 K": 557}, "c": {"900 K": 274}}, "undoped_conductivity_over_relaxation_time_1e18_per_ohm_m_s": {"900 K": 0.00012}, "undoped_conductivity_over_relaxation_time_by_axis_1e18_per_ohm_m_s": {"a": {"900 K": 0.00016}, "c": {"900 K": 3.8e-05}}, "undoped_carriers_of_each_sign_per_cm3": {"900 K": 8600000000000000.0}, "fermi_level_below_the_valence_band_top_eV": {"300 K": [-0.12, -0.06, 0.01, 0.14], "600 K": [-0.29, -0.17, -0.05, 0.11], "900 K": [-0.5, -0.32, -0.14, 0.07]}, "conductivity_mass_in_electron_masses": {"300 K": [2.2, 2.2, 2.3, 2.5], "600 K": [2.4, 2.4, 2.5, 2.7], "900 K": [2.7, 2.7, 2.7, 2.9]}, "seebeck_mass_in_electron_masses": {"300 K": [2.5, 2.5, 2.5, 2.6], "600 K": [2.6, 2.6, 2.6, 2.8], "900 K": [2.8, 2.8, 2.8, 2.9]}, "highest_power_factor_over_relaxation_time_1e10_W_per_m_K2_s": {"300 K": 7.3, "600 K": 21, "900 K": 34}, "doping_at_that_power_factor_per_cm3": {"300 K": 3e+20, "600 K": 1e+21, "900 K": 1e+21}, "seebeck_coefficient_at_that_power_factor_microvolt_per_K": {"300 K": 132, "600 K": 142, "900 K": 187}, "gap_of_these_bands_eV": 1.84}, "structure": {"origin_choice": 2, "cell": {"a": 6.16, "c": 4.156}, "sites": [["V", "2c", 0.25, 0.25, 0.1235], ["P", "2a", 0.25, 0.75, 0], ["O", "2c", 0.25, 0.25, 0.7458], ["O", "8g", 0.0486, 0.7272, 0.7845]], "relaxed_in": "r²SCAN+rVV10", "starting_structure": "a calculated one from the Materials Project"}, "ground_state": {"method": "r²SCAN+rVV10", "program": "dft", "energy_above_hull_meV_per_atom": 21, "magnetic_order": "none"}, "notes_on_the_results": {"notes": ["The bands have a gap of 1.84 eV, against a gap of 1.84 eV without spin–orbit coupling.", "Within 0.3 eV of their top, the valence bands have maxima at Γ (one valley).", "The undoped values hang on the gap, and the coefficient above all on the assumption that electrons and holes have the same relaxation time. At 900 K they hold only for a perfect crystal, since a real one's defects can outnumber so few carriers. At 900 K the coefficient can be tens of μV/K off, since the sums count no state over 18 kT from the Fermi level. At 300 and 600 K the gap is too wide for the sums to give them.", "The highest power factor is sought among the dopings of 10¹⁷ to 10²¹ per cm³ that give the coefficient the carriers' own sign, and leave the Fermi level within 0.5 eV of the gap. At 600 and 900 K it is still rising at one of those limits.", "The remaining notes are on the crystal's structure and ground state.", "The crystal lies 21 meV per atom above another structure of this formula, one from the Materials Project in space group P4/n too but with its atoms arranged differently."], "on_the_method": {"known_error": "In our only tests with gaps over 1 eV in r²SCAN, on three oxides and TiCoSb, whose gaps reach 2.2 eV, it fell short of all 14 measured coefficients, typically by a third."}}, "run_times": {"this_property": ["r²SCAN single point, 2 runs (14 atoms): 7 s (54 k-points) and 11 s (216 k-points) on 4 vCPUs (AMD EPYC).", "r²SCAN single point with band energies, 2 runs (14 atoms, 54 k-points): 6 s (bands at 6 k-points) and 12 s (bands at 67 k-points) on 4 vCPUs (AMD EPYC).", "r²SCAN+SOC single point with band energies, 2 runs (14 atoms, 54 k-points): 9 s (bands at 39 k-points) and 18 s (bands at 119 k-points) on 16 vCPUs (AMD EPYC).", "BoltzTraP2, band interpolation and Boltzmann transport (14 atoms, 11 bands, 118 irreducible k-points): 5 s on 4 vCPUs (AMD EPYC).", "BoltzTraP2, band interpolation and search for valleys (14 atoms, 11 bands, 118 irreducible k-points): 2 s on 4 vCPUs (AMD EPYC).", "Together these used 10 vCPU-minutes."]}}